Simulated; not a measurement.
{"formula": "CsTlSnBr6", "space_group": "P312", "property": "Bader charges", "method": {"name": "r²SCAN+rVV10, with Bader's analysis of the density", "program": "our DFT code", "known_error": "In our tests on over 100 crystals, our DFT code's and VASP's mean charges of an element differed by 0.01 e in the median, and by about 0.3 e at most, in perchlorates, where our DFT code's match a calculation with all the electrons."}, "notes": ["A Bader charge is not an oxidation state: in a salt it's usually smaller, and in an alloy it also counts how the atoms share the space.", "Our own script averages the atoms' charges, and gives any maximum of the density on a bond between two like atoms of a non-metal or metalloid to those atoms.", "The values leave out spin–orbit coupling.", "The remaining notes are on the crystal's structure and ground state.", "Without spin–orbit coupling, the gap in r²SCAN+rVV10 of a halide of Tl or Pb is typically about 10% too narrow."], "structure": {"cell": {"a": 7.997, "c": 6.821}, "sites": [["Cs", "1a", 0, 0, 0], ["Tl", "1d", "1/3", "2/3", 0.5], ["Sn", "1f", "2/3", "1/3", 0.5], ["Br", "6l", 0.4051, 0.0617, 0.7241]], "relaxed_in": "r²SCAN+rVV10", "starting_structure": "a calculated one from the Alexandria database"}, "values": {"mean_charges_e": {"Cs": 0.87, "Tl": 0.7, "Sn": 1.83, "Br": -0.57}, "mean_basin_volumes_Å3": {"Cs": 40.1, "Tl": 34.1, "Sn": 14.6, "Br": 41.0}}, "ground_state": {"method": "r²SCAN+rVV10", "program": "our DFT code", "energy_above_hull_meV_per_atom": 123, "magnetic_order": "none"}, "notes_on_the_results": {"notes": ["The basins leave out 11% of the cell, where the density is under 0.001 electrons per bohr³."]}, "run_times": {"this_property": ["Our DFT code, r²SCAN+rVV10 single point with Bader charges (9 atoms, 150 k-points): 67 s on 4 vCPUs (Intel Xeon)."]}}